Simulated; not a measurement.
{"formula": "Ge3O4", "space_group": "P4_2/mbc", "property": "point defect", "of": {"defect": "S on O's site", "site": ["O", "8g", 0.3318, 0.8318, 0.25]}, "method": {"name": "r²SCAN supercell at one k-point, searched from several starting structures in PBEsol, relaxed in VASP, given its energies by single points in our DFT code, corrected for its size, and set against HSE06's band edges", "program": "VASP 6.6.1 for the supercells' structures, with our DFT code for their energies, our DFT code for the band edges and the permittivity, and pydefect 0.10.1 for the correction", "known_error": "This sort of defect wasn't checked systematically, but donors' levels deeper than 0.1 eV were 0.4 eV from measured ones on average, and anion vacancies' 0.6 eV, and localised holes were up to 0.8 eV too deep; formation energies were 0.5 eV off for Schottky and Frenkel pairs, nearly all in halides, and a like calculation of neutral oxygen vacancies was 0.8 eV off. All those tests but the oxygen vacancies' had VASP's energies for the supercells, and not our DFT code's. The cells weren't relaxed again in our DFT code, which would usually change the energies only slightly."}, "notes": ["An electron that might trap itself beside it wasn't sought. Only the nearest neighbours are listed, so longer bonds may be left out. HSE06 often makes so wide a gap too narrow, by a few tenths of an eV or, in the widest, by over 2 eV, so levels may lie further from one edge or both than is given, and one just inside the true gap may be missed. The edges' error also passes into the formation energies of charged states, and of those with a shallow or localised carrier.", "The remaining notes are on the crystal's structure and ground state.", "The gap in r²SCAN is typically 20 to 30% too narrow, by our tests."], "caution": "Some of these results are doubtful; see the notes after them.", "structure": {"cell": {"a": 8.042, "c": 5.641}, "sites": [["Ge", "4d", 0, 0.5, 0.25], ["Ge", "8h", 0.1479, 0.1674, 0], ["O", "8g", 0.3318, 0.8318, 0.25], ["O", "8h", 0.1023, 0.6203, 0]], "relaxed_in": "r²SCAN", "starting_structure": "a guess, made by putting other elements into another crystal's structure, and relaxing or resizing it with learned potentials"}, "values": {"host_band_gap_eV": 3.18, "stable_charges": [1, 0, -1, -2], "further_charges_may_be_stable": true, "transition_levels": [{"charges": "+1/0", "above_valence_band_eV": 0.55, "below_conduction_band_eV": 2.63}, {"charges": "0/-1", "above_valence_band_eV": null, "below_conduction_band_eV": null}, {"charges": "-1/-2", "above_valence_band_eV": null, "below_conduction_band_eV": null}], "formation_energy_with_fermi_level_at_valence_band_top_eV": {"+1": 0.77, "0": 1.32, "-1": null, "-2": 7.12}, "formation_energy_with_fermi_level_in_mid_gap_eV": 1.32, "growth_for_these_energies": {"favours_the_defect": "most", "chemical_potentials_from_elements_at_0_K_eV": {"S": -0.6, "O": -2.73}, "in_equilibrium_with": ["the phases into which the crystal would decompose, in its place", "solid GeO₂ from the Materials Project", "solid GeS₂ from the Materials Project"]}, "unpaired_electrons": {"+1": 1, "0": 0, "-1": 1, "-2": 0}}, "ground_state": {"method": "r²SCAN", "program": "our DFT code", "energy_above_hull_meV_per_atom": 100, "magnetic_order": "none"}, "notes_on_the_results": {"notes": ["Charges from +2 to −2 were calculated, in a supercell of 56 atoms whose images lie 9.8 Å apart. There, at one mean-value k-point, away from Γ, VASP relaxed 20 defect structures with PBEsol, and then, with r²SCAN, the best at each charge that the defect held. A relaxation stops, often at its first step in the second functional, once it is predicted to gain under 4 meV more in the first or 8 meV in the second, and that gain is counted. One that runs out of steps may have up to 50 meV left. The size correction (after Kumagai and Oba) uses a static permittivity of 12.1 to 15.7 by axis. Of two sites it is on the one that is lowest at a charge of 0, by 0.14 eV in PBEsol. Its other charges were started only there, and on another site its levels may differ.", "Aligned by the mean electrostatic potential, HSE06's valence-band top lies 0.34 eV below r²SCAN's, and its conduction-band bottom 0.37 eV above r²SCAN's, whose gap is 2.47 eV with the supercell's settings. Unless it is said below, a deep level stays put while those edges move, so its depth changes by that edge's shift.", "The formation energies and levels are from single points in our DFT code with r²SCAN, at the same k-point, on the structures that VASP relaxed: the perfect cell's and the defect's at charges of +2, +1, 0, −1 and −2, and also as the trapped hole distorts it. The elements' energies are our DFT code's too, as the chemical potentials are. The structures, the spins, the orbitals that decide which states count and the relaxation that follows a capture are VASP's. So are r²SCAN's own gap and band edges above, and the energy by which the perfect crystal traps a carrier, which therefore compares only roughly with the energies here.", "At the level (+1/0) the hole is localised on a single Ge (one with 3 O neighbours), though it is at the point of spreading. Its energy is taken from the orbital that it empties, in the distorted cell with that orbital filled, since r²SCAN would spread it out, and moves with the valence-band top from r²SCAN to HSE06. In our tests holes that spread this far over their neighbours came out 0.2 to 0.3 eV too deep in a cell of the usual size. It isn't clear whether one of its orbitals shifts with a band edge from r²SCAN to HSE06, which leaves its level (−1/−2) unsettled.", "At a charge of 0, it has 3 Ge at 2.25 to 2.33 Å, where O had 3 Ge at 1.91 to 1.94 Å, and lies 0.5 Å off the site. At a charge of −1, with one unpaired electron, it has 3 Ge at 2.25 to 2.47 Å, where O had 3 Ge at 1.91 to 1.94 Å, and lies 0.6 Å off the site. At a charge of −2, it has 3 Ge at 2.26 to 2.69 Å, where O had 3 Ge at 1.91 to 1.94 Å, and lies 0.6 Å off the site. At a charge of +1 the defect has the localised hole. 37% of its orbital is on one Ge, with 10% on one S and 18% in all on two O nearby. The Ge's 3 bonds to O, of 1.95 to 2.06 Å, shorten by between 0.07 and 0.15 Å. The Ge moves 0.19 Å relative to those neighbours. Farther out, one S at 3.06 Å moves most, by 0.28 Å inwards.", "These energies put the crystal 100 meV per atom above its competing phases of other formulas, so it is taken as level with them, which narrows the chemical potentials' range or fixes them.", "The following capture's numbers are only for information, and aren't settled, since the carrier is loosely trapped, and in GaN such a one's emission came out 0.8 eV too low. At a charge of +1 the defect can capture an electron from the conduction-band bottom, which frees 2.63 eV. The atoms then move, by 2.9 amu^½ Å in mass-weighted distance, and give 0.79 eV to phonons, so the emission peaks at 1.85 eV. Of that relaxation, 0.28 eV is the correction for the cell's size, mostly for the ions' polarisation beyond it. The motion and its forces are only those within the cell. By the forces that set off that motion, the phonons' mean energy is 55 meV, and so the Huang–Rhys factor is 14. That makes the band 0.49 eV wide at half its height in the cold, and 0.55 eV at 300 K. The two states' parabolas cross 1.1 eV up, which is the classical barrier to capture without light. Any error in HSE06's gap passes into these energies.", "By this method a hole also traps itself in the perfect crystal, by perhaps 0.28 eV, so no more than the rest of its depth binds it to the defect.", "These numbers aren't settled, and are only for information. With the Fermi level at the valence-band top, the formation energy came out at 4.21 eV at a charge of −1. Counted from the valence-band top, the runs put the level (0/−1) at 2.89 eV and the level (−1/−2) at 2.91 eV.", "O₂ is taken as no richer than at 1000 K and 1 bar, and all else is at 0 K. No growth is in equilibrium with so unstable a crystal. Its own atoms' chemical potentials are on average 0.10 eV higher than those that are used, and one element's may be many times that, which would shift the formation energies, but not the levels. The supercell's shape and volume were held, and the strain around this S reaches its images, so the formation energies may be too high or too low.", "The remaining notes are on the crystal's structure and ground state.", "Learned potentials relaxed some other structures of this formula and put them higher, and DFT didn't calculate them, so one may still be lower."]}, "run_times": {"this_property": ["Our DFT code, r²SCAN single point (28 atoms, 24 k-points): 11 s on 4 vCPUs (AMD EPYC).", "Our DFT code, HSE06 single point with band energies (28 atoms, 36 k-points, bands at 1 k-point): 1.9 min on 16 vCPUs (AMD EPYC).", "Our DFT code, r²SCAN single point with band energies (28 atoms, 54 k-points, bands at 4 k-points): 18 s on 4 vCPUs (AMD EPYC).", "Our DFT code, r²SCAN DFPT Γ-point phonons, permittivity and Born charges with their ground state (28 atoms, 48 k-points, further k-points of its own for the field's response): 1.8 min on 16 vCPUs (AMD EPYC).", "pydefect, finite-size charge corrections, 32 runs: 2 to 3 s each on 4 vCPUs (AMD EPYC), summing to 67 s.", "Our DFT code, r²SCAN single point, 7 runs (56 atoms, 1 k-point): from 16 s (charged cell) to 31 s (spin-polarised, charged cell) on 4 vCPUs (Intel Xeon), summing to 2.4 min.", "Our DFT code, r²SCAN single point with band energies (28 atoms, 54 k-points, bands at 12 k-points): 22 s on 4 vCPUs (Intel Xeon).", "Its runs, timed or not, include those on the perfect crystal, and any on an element, but not those behind its hull of competing phases."]}}